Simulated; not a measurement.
{"formula": "LaFeIn2", "space_group": "Cmcm", "property": "orbital make-up of the electronic states", "method": {"name": "r²SCAN, with Löwdin's projections of the states", "program": "our DFT code", "known_error": "In our tests on 61 crystals, our DFT code and VASP agreed within 0.05 eV on a centre and 1 point on a share nine times in ten, but another choice of orbitals often changes a share by 10 to 60% of itself, and typically moves a centre by 0.1 eV, or by 0.3 for an early metal's d and 0.7 for a metal's p."}, "notes": ["Our DFT code projects the states on free atoms' orbitals, made orthogonal by Löwdin's method, and our own script averages over energy, so counts and shares are approximate.", "A shell's centre is the mean energy of the middle 80% of its filled states, over all its element's atoms, and its marks are the means around their 10% and 90% points. Its count includes its share of the bonds, so a formally empty shell has one too.", "Energies are from the Fermi level, and states are counted down to −12 eV, or −17 for La 5d, In 5s and In 5p. A shell may have gaps between its marks, so its centre is a mean and needn't be a level. Weight in a distant band can pull a mark far out, and the centre too.", "Densities of states are of both spins, and are converged to about 5%, except beside narrow peaks and in dips. Those at the Fermi level are averaged over about 0.1 eV, so beside a steep edge they take in its tail.", "The rest of the states lies in shells that aren't named, such as most elements' outer s, or in no orbital, as between the atoms. Most metals' empty p shells aren't projected on, so their neighbours' counts and shares take in part of that weight.", "The d shell of La is wide enough to take in part of the neighbours' states, so its weight in the filled states and at the Fermi level can be too high.", "The f shell of La is empty in the free atom, so its count is mixed in from other states, and its weight in the filled states and at the Fermi level depends much on the projection.", "These states are calculated without spin–orbit coupling, which would split In 5p.", "The remaining notes are on the crystal's structure and ground state.", "r²SCAN puts the magnetic metals Cr, Fe and Co too low in energy beside many of their compounds, so one that has been made can seem unstable, most of all where that element is among its competing phases.", "r²SCAN can give a metal moments that are too large, or that the real one lacks, and can choose the wrong order."], "values": {"filled_shells": {"La 5d": {"electrons_per_atom": 2.2, "centre_eV": -1.94, "lower_mark_eV": -5.8, "upper_mark_eV": -0.3}, "La 4f": {"electrons_per_atom": 0.1, "centre_eV": -1.31, "lower_mark_eV": -3.7, "upper_mark_eV": -0.3}, "Fe 3d": {"electrons_per_atom": 6.6, "centre_eV": -2.64, "lower_mark_eV": -3.8, "upper_mark_eV": -0.6}, "In 5s": {"electrons_per_atom": 1.2, "centre_eV": -5.62, "lower_mark_eV": -7.7, "upper_mark_eV": -2.1}, "In 5p": {"electrons_per_atom": 2.2, "centre_eV": -2.33, "lower_mark_eV": -6.0, "upper_mark_eV": -0.5}}, "states_at_the_fermi_level_per_eV_per_atom": 0.48, "mean_states_per_eV_per_atom_in_ranges_from_the_fermi_level": {"−1.5 to 0 eV": 0.8, "−0.3 to 0 eV": 0.59, "0 to 0.3 eV": 0.57, "0 to 1.5 eV": 0.8}, "shares_at_the_fermi_level_percent": {"La 5d": 35, "Fe 3d": 28, "In 5p": 27, "La 4f": 2, "In 5s": 1, "the rest": 6}, "states_at_the_fermi_level_per_eV_per_atom_of_its_element": {"La 5d": 0.67, "La 4f": 0.044, "Fe 3d": 0.54, "In 5s": 0.014, "In 5p": 0.26}}, "structure": {"cell": {"a": 4.434, "b": 11.384, "c": 7.614}, "sites": [["La", "4c", 0, 0.0655, 0.25], ["Fe", "4c", 0, 0.79, 0.25], ["In", "8f", 0, 0.352, 0.0524]], "relaxed_in": "r²SCAN", "starting_structure": "a guess, made by putting other elements into a known structure and scaling its cell"}, "ground_state": {"method": "r²SCAN", "program": "our DFT code", "energy_above_hull_meV_per_atom": 241, "magnetic_order": "antiferromagnetic"}, "notes_on_the_results": {"notes": ["Within 1.5 eV of the Fermi level the density of states, per eV and atom and averaged over about 0.1 eV, is highest (1.22) at the upper end of that range. Within 1.5 eV of the Fermi level it is lowest (0.48) at +0.05 eV."]}, "run_times": {"this_property": ["Our DFT code, r²SCAN single point with density of states (16 atoms, 120 k-points, 810-point k-mesh for the density of states, spin-polarised): 2.6 min on 16 vCPUs (AMD EPYC)."]}}